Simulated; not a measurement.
{"formula": "CoPdIn2", "space_group": "P4/mmm", "property": "orbital make-up of the electronic states", "method": {"name": "r²SCAN, with Löwdin's projections of the states", "program": "our DFT code", "known_error": "In our tests on 61 crystals, our DFT code and VASP agreed within 0.05 eV on a centre and 1 point on a share nine times in ten, but another choice of orbitals often changes a share by 10 to 60% of itself, and typically moves a centre by 0.1 eV, or by 0.3 for an early metal's d and 0.7 for a metal's p."}, "notes": ["Our DFT code projects the states on free atoms' orbitals, made orthogonal by Löwdin's method, and our own script averages over energy, so counts and shares are approximate.", "A shell's centre is the mean energy of the middle 80% of its filled states, over all its element's atoms, and its marks are the means around their 10% and 90% points. Its count includes its share of the bonds, so a formally empty shell has one too.", "Energies are from the Fermi level, and states are counted down to −12 eV, or −17 for In 5s and In 5p. A shell may have gaps between its marks, so its centre is a mean and needn't be a level. Weight in a distant band can pull a mark far out, and the centre too.", "Densities of states are of both spins, and are converged to about 5%, except beside narrow peaks and in dips. Those at the Fermi level are averaged over about 0.1 eV, so beside a steep edge they take in its tail.", "The rest of the states lies in shells that aren't named, such as most elements' outer s, or in no orbital, as between the atoms. Most metals' empty p shells aren't projected on, so their neighbours' counts and shares take in part of that weight.", "These states are calculated without spin–orbit coupling, which would split In 5p.", "The remaining notes are on the crystal's structure and ground state.", "r²SCAN puts the magnetic metals Cr, Fe and Co too low in energy beside many of their compounds, so one that has been made can seem unstable, most of all where that element is among its competing phases.", "r²SCAN can give a metal moments that are too large, or that the real one lacks, and can choose the wrong order."], "structure": {"cell": {"a": 3.2, "c": 6.413}, "sites": [["Co", "1a", 0, 0, 0], ["Pd", "1b", 0, 0, 0.5], ["In", "2h", 0.5, 0.5, 0.2367]], "relaxed_in": "r²SCAN", "starting_structure": "a calculated one from the Alexandria database"}, "values": {"filled_shells": {"Co 3d": {"electrons_per_atom": 7.9, "centre_eV": -1.94, "lower_mark_eV": -3.5, "upper_mark_eV": -0.7}, "Pd 4d": {"electrons_per_atom": 9.4, "centre_eV": -3.42, "lower_mark_eV": -5.0, "upper_mark_eV": -1.9}, "In 5s": {"electrons_per_atom": 1.0, "centre_eV": -6.78, "lower_mark_eV": -9.5, "upper_mark_eV": -2.9}, "In 5p": {"electrons_per_atom": 2.2, "centre_eV": -3.97, "lower_mark_eV": -8.0, "upper_mark_eV": -0.9}}, "states_at_the_fermi_level_per_eV_per_atom": 0.37, "mean_states_per_eV_per_atom_in_ranges_from_the_fermi_level": {"−1.5 to 0 eV": 0.72, "−0.3 to 0 eV": 0.4, "0 to 0.3 eV": 0.37, "0 to 1.5 eV": 0.38}, "shares_at_the_fermi_level_percent": {"Co 3d": 49, "In 5p": 26, "Pd 4d": 11, "In 5s": 5, "the rest": 10}, "states_at_the_fermi_level_per_eV_per_atom_of_its_element": {"Co 3d": 0.72, "Pd 4d": 0.16, "In 5s": 0.039, "In 5p": 0.19}}, "ground_state": {"method": "r²SCAN", "program": "our DFT code", "energy_above_hull_meV_per_atom": 164, "magnetic_order": "ferromagnetic"}, "notes_on_the_results": {"notes": ["Within 1.5 eV of the Fermi level the density of states, per eV and atom and averaged over about 0.1 eV, is highest (1.16) at −0.90 eV. Within 1.5 eV of the Fermi level it is lowest (0.26) at +0.60 eV."]}, "run_times": {"this_property": ["Our DFT code, r²SCAN single point with density of states (4 atoms, 726 k-points, 4,000-point k-mesh for the density of states, spin-polarised): 57 s on 4 vCPUs (Intel Xeon)."]}}